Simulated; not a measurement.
{"material": "Y₂Au on Si(110)", "family": "metallic compounds on silicon and germanium", "design": {"semiconductor": "Si", "face": "(110)", "contact": "Y2Au"}, "name": "Y₂Au on Si(110)", "semiconductor": "Si", "semiconductor_face": "(110)", "contact": "Y2Au", "contact_structure": "relaxed from COD 2018284", "contact_space_group": "Pnma", "spin": "none, so any magnetic order is left out", "terminating_element": null, "segregated_element": null, "method": "Periodic cells of alternating semiconductor and contact, each with two interfaces and its own orientation of the contact, which takes the strain. The learned potential PET-MAD chose each cell's endings and arrangement. Our DFT code then relaxed all but the semiconductor's middle in r²SCAN (PAW, 480 eV). A barrier joins r²SCAN's Fermi level to the bulk's HSE06 band edges through the electrostatic potential in that middle, with spin–orbit coupling in the valence edge. It and the interface energy are means of the cell's two interfaces. The interface energy is against the bulk semiconductor and the strained contact, whose strain energy is the learned potential's, at the chemical potentials given, and against the pure element for any added atoms. A relaxation has settled once its forces are under 0.12 eV/Å and the next step promises under 0.03 eV, or once they are under 0.35 eV/Å and two steps have gained under 0.03 eV.", "check_against_measurements": {"summary": "This method failed its comparison with measurements on such contacts. Against published barriers of 12 compound contacts on Si and Ge, half of them sputtered nitrides and most with one reading, it was 0.30 eV off (root mean square). The difference between two contacts was 0.36 eV off, which is worse than the 0.26 eV of predicting none, and had the right sign in only 7 of 18 pairs that differ by 0.2 eV or more. Three of the nitrides, including the worst miss, had an amorphous layer at the interface, which the calculation lacks, but it fails without them too. SiGe and interface energies are unchecked. So these values are this method's, and aren't known to be a real contact's.", "properties": {}}, "notes": ["every interface is clean and at 0 K; the search lets the outer 3 to 4 Å of each crystal mix, which for a reactive metal can take up most or all of the contact, as that may be only 11 Å thick", "the search is short and can miss the lowest arrangement, and the barriers have no image lowering or band bending", "the k-mesh is shifted to leave out the zone's centre, so states at a band's very edge aren't sampled; a negative barrier means that the Fermi level lies in the band, and its size is rough", "VASP supplied the band edges' small steps from the k-mesh to the true extrema, and the spin–orbit shift"], "caution": "Some of these results are doubtful; see the notes after them.", "electron_barrier_eV": 0.37, "hole_barrier_eV": 0.75, "hse06_band_gap_eV": 1.12, "interface_energy_J_per_m2": -0.07, "values_are": "means over the cells", "cells_without_a_result": 0, "barrier_standard_error_eV": 0.1, "barrier_standard_error_is": "from these cells' scatter", "chemical_potentials_against_the_elements_eV": {"Si": 0.0, "Y": -0.55, "Au": -1.1}, "cells": [{"contact_face": "(010)", "contact_strains_percent": [5.6, -6.8], "area_angstrom2": 62.8, "formula": "Au14Si76Y30", "electron_barrier_eV": 0.47, "hole_barrier_eV": 0.65, "interface_energy_J_per_m2": -0.05, "k_mesh": [4, 4, 1], "largest_force_eV_per_angstrom": 0.032, "relaxation_settled": true, "thickest_mixed_layer_angstrom": 3.8, "contact_atoms": 44, "contact_atoms_over_3.6_angstrom_from_the_semiconductors": 22, "structure_from_the_learned_potential": {"lattice_angstrom": [[3.846, 5.44, 0.0], [-7.693, 5.44, 0.0], [-3.337, 2.303, 42.593]], "species": ["Au", "Y", "Y", "Y", "Au", "Y", "Si", "Au", "Au", "Y", "Y", "Y", "Y", "Si", "Si", "Si", "Si", "Si", "Si", "Si", "Si", "Si", "Si", "Si", "Si", "Si", "Si", "Si", "Si", "Si", "Si", "Si", "Si", "Si", "Si", "Si", "Si", "Si", "Si", "Si", "Si", "Si", "Si", "Si", "Si", "Si", "Si", "Si", "Si", "Si", "Si", "Si", "Si", "Si", "Si", "Si", "Si", "Si", "Si", "Si", "Si", "Si", "Si", "Si", "Si", "Si", "Si", "Si", "Si", "Si", "Si", "Si", "Si", "Si", "Si", "Si", "Si", "Si", "Si", "Si", "Si", "Si", "Si", "Si", "Y", "Si", "Si", "Y", "Y", "Y", "Si", "Y", "Au", "Y", "Au", "Si", "Y", "Y", "Y", "Y", "Au", "Au", "Y", "Y", "Au", "Y", "Y", "Au", "Y", "Y", "Au", "Y", "Au", "Y", "Y", "Y", "Au", "Y", "Y", "Au"], "cartesian_positions_angstrom": [[-1.732, 8.271, -17.162], [0.517, 4.776, -16.624], [-2.522, 2.64, -16.545], [-3.282, 5.937, -16.566], [-5.766, 7.68, -16.423], [-7.29, 5.296, -16.458], [-4.988, 3.727, -15.019], [2.249, 5.59, -14.373], [-2.694, 4.682, -14.076], [-3.85, 8.329, -14.019], [-0.065, 2.719, -13.956], [-0.406, 6.731, -13.414], [-5.591, 5.5, -12.906], [1.899, 2.756, -11.634], [-1.838, 2.527, -11.615], [-3.652, 4.0, -11.591], [-0.03, 4.194, -11.572], [-1.988, 8.215, -11.541], [-3.936, 9.653, -11.505], [-3.812, 5.426, -9.688], [-5.74, 6.816, -9.684], [-1.924, 6.847, -9.625], [-0.009, 5.462, -9.603], [1.936, 6.798, -9.589], [0.016, 0.034, -9.564], [-5.752, 8.162, -7.725], [-3.849, 4.098, -7.72], [-1.93, 2.734, -7.688], [-1.913, 8.161, -7.678], [0.003, 4.074, -7.701], [-3.827, 9.517, -7.675], [-1.914, 6.793, -5.765], [-5.765, 6.806, -5.785], [-1.924, 1.366, -5.77], [-3.845, 5.442, -5.779], [0.0, 0.008, -5.763], [0.009, 5.432, -5.772], [-3.846, 4.08, -3.846], [-3.846, 9.519, -3.846], [0.0, 4.08, -3.846], [-1.923, 8.159, -3.846], [1.923, 2.72, -3.846], [-1.923, 2.72, -3.846], [-1.923, 6.8, -1.923], [-5.77, 6.8, -1.923], [-1.923, 1.36, -1.923], [-3.846, 5.44, -1.923], [0.0, 0.0, -1.923], [0.0, 5.44, -1.923], [-3.846, 4.08, 0.0], [-3.846, 9.519, 0.0], [0.0, 4.08, 0.0], [-1.923, 8.159, 0.0], [1.923, 2.72, 0.0], [-1.923, 2.72, 0.0], [-1.923, 6.8, 1.923], [-5.77, 6.8, 1.923], [-1.923, 1.36, 1.923], [-3.846, 5.44, 1.923], [0.0, 0.0, 1.923], [0.0, 5.44, 1.923], [-3.846, 4.08, 3.846], [-3.846, 9.519, 3.846], [0.0, 4.08, 3.846], [-1.923, 8.159, 3.846], [1.923, 2.72, 3.846], [-1.923, 2.72, 3.846], [-1.934, 6.834, 5.765], [-5.786, 6.818, 5.794], [-1.904, 1.275, 5.703], [-3.853, 5.485, 5.746], [0.021, -0.071, 5.86], [-0.028, 5.459, 5.754], [-1.942, 2.649, 7.545], [-0.072, 4.067, 7.627], [-1.875, 8.216, 7.689], [-3.781, 4.097, 7.621], [1.822, 2.702, 7.754], [-3.76, 9.668, 8.027], [-6.865, 6.589, 9.36], [-1.512, 1.562, 9.594], [-3.252, 5.28, 9.584], [-1.627, 7.026, 9.697], [-0.449, 4.936, 9.809], [-4.436, 7.754, 10.34], [1.971, 4.94, 10.756], [-2.23, 3.546, 10.786], [-5.674, 4.375, 10.87], [0.219, 6.832, 12.036], [0.209, 2.896, 12.037], [-3.64, 7.701, 13.126], [-2.8, 4.873, 13.302], [-5.733, 6.346, 13.415], [3.109, 4.948, 13.481], [-1.375, 8.626, 13.719], [0.116, 4.922, 14.168], [0.75, 7.432, 15.629], [1.103, 2.722, 15.76], [-2.909, 7.057, 15.956], [-5.767, 4.869, 15.991], [-1.529, 4.385, 16.097], [2.707, 5.195, 16.377], [-0.807, 1.705, 18.514], [0.141, 5.14, 18.396], [-1.242, 7.77, 18.379], [-3.311, 4.545, 18.433], [-3.994, 9.044, 18.552], [-5.515, 6.664, 18.398], [0.562, 7.469, 20.98], [1.221, 2.957, 20.945], [2.745, 5.36, 20.894], [-2.725, 6.869, 20.936], [-1.446, 4.215, 20.961], [-5.766, 5.015, 20.951], [-0.797, 1.592, 23.292], [0.09, 5.124, 23.581], [-1.219, 7.788, 23.527], [-3.346, 4.618, 23.529], [-3.951, 8.986, 23.307], [-5.538, 6.635, 23.523]]}, "structure_relaxed_in_r2scan": {"lattice_angstrom": [[3.846, 5.44, 0.0], [-7.693, 5.44, 0.0], [-3.343, 2.385, 42.643]], "species": ["Au", "Y", "Y", "Y", "Au", "Y", "Si", "Au", "Au", "Y", "Y", "Y", "Y", "Si", "Si", "Si", "Si", "Si", "Si", "Si", "Si", "Si", "Si", "Si", "Si", "Si", "Si", "Si", "Si", "Si", "Si", "Si", "Si", "Si", "Si", "Si", "Si", "Si", "Si", "Si", "Si", "Si", "Si", "Si", "Si", "Si", "Si", "Si", "Si", "Si", "Si", "Si", "Si", "Si", "Si", "Si", "Si", "Si", "Si", "Si", "Si", "Si", "Si", "Si", "Si", "Si", "Si", "Si", "Si", "Si", "Si", "Si", "Si", "Si", "Si", "Si", "Si", "Si", "Si", "Si", "Si", "Si", "Si", "Si", "Y", "Si", "Si", "Y", "Y", "Y", "Si", "Y", "Au", "Y", "Au", "Si", "Y", "Y", "Y", "Y", "Au", "Au", "Y", "Y", "Au", "Y", "Y", "Au", "Y", "Y", "Au", "Y", "Au", "Y", "Y", "Y", "Au", "Y", "Y", "Au"], "cartesian_positions_angstrom": [[-1.718, 8.187, -17.174], [0.467, 4.77, -16.733], [-2.537, 2.613, -16.541], [-3.305, 5.94, -16.549], [-5.824, 7.698, -16.388], [-7.289, 5.274, -16.488], [-5.032, 3.727, -15.048], [2.217, 5.708, -14.542], [-2.792, 4.615, -14.055], [-3.876, 8.337, -14.004], [-0.082, 2.742, -13.978], [-0.471, 6.618, -13.446], [-5.675, 5.486, -12.891], [1.863, 2.743, -11.622], [-1.884, 2.515, -11.636], [-3.691, 4.005, -11.587], [-0.068, 4.177, -11.572], [-1.986, 8.161, -11.571], [-3.93, 9.574, -11.471], [-3.816, 5.426, -9.676], [-5.754, 6.808, -9.676], [-1.922, 6.833, -9.617], [-0.017, 5.44, -9.594], [1.915, 6.789, -9.606], [-0.002, 0.023, -9.565], [-5.764, 8.149, -7.716], [-3.846, 4.096, -7.712], [-1.936, 2.714, -7.695], [-1.914, 8.16, -7.682], [-0.006, 4.06, -7.693], [-3.837, 9.509, -7.674], [-1.914, 6.795, -5.765], [-5.767, 6.799, -5.777], [-1.93, 1.363, -5.768], [-3.844, 5.44, -5.777], [-0.004, 0.003, -5.766], [0.004, 5.426, -5.773], [-3.846, 4.08, -3.846], [-3.846, 9.519, -3.846], [0.0, 4.08, -3.846], [-1.923, 8.159, -3.846], [1.923, 2.72, -3.846], [-1.923, 2.72, -3.846], [-1.923, 6.8, -1.923], [-5.77, 6.8, -1.923], [-1.923, 1.36, -1.923], [-3.846, 5.44, -1.923], [0.0, 0.0, -1.923], [0.0, 5.44, -1.923], [-3.846, 4.08, 0.0], [-3.846, 9.519, 0.0], [0.0, 4.08, 0.0], [-1.923, 8.159, 0.0], [1.923, 2.72, 0.0], [-1.923, 2.72, 0.0], [-1.923, 6.8, 1.923], [-5.77, 6.8, 1.923], [-1.923, 1.36, 1.923], [-3.846, 5.44, 1.923], [0.0, 0.0, 1.923], [0.0, 5.44, 1.923], [-3.846, 4.08, 3.846], [-3.846, 9.519, 3.846], [0.0, 4.08, 3.846], [-1.923, 8.159, 3.846], [1.923, 2.72, 3.846], [-1.923, 2.72, 3.846], [-1.924, 6.842, 5.76], [-5.788, 6.832, 5.806], [-1.882, 1.269, 5.693], [-3.851, 5.501, 5.728], [0.037, -0.086, 5.872], [-0.02, 5.472, 5.741], [-1.918, 2.66, 7.519], [-0.063, 4.098, 7.625], [-1.86, 8.206, 7.684], [-3.766, 4.085, 7.575], [1.832, 2.746, 7.756], [-3.739, 9.668, 8.056], [-6.853, 6.589, 9.33], [-1.505, 1.567, 9.562], [-3.276, 5.282, 9.534], [-1.633, 7.026, 9.7], [-0.452, 4.932, 9.81], [-4.427, 7.735, 10.379], [1.957, 4.949, 10.704], [-2.261, 3.556, 10.753], [-5.698, 4.402, 10.912], [0.209, 6.868, 12.009], [0.202, 2.911, 11.986], [-3.647, 7.787, 13.171], [-2.806, 4.908, 13.287], [-5.68, 6.337, 13.4], [3.092, 5.002, 13.45], [-1.352, 8.612, 13.737], [0.121, 4.947, 14.151], [0.702, 7.445, 15.677], [1.162, 2.728, 15.702], [-2.911, 7.05, 15.964], [-5.797, 4.857, 15.972], [-1.528, 4.348, 16.067], [2.662, 5.209, 16.375], [-0.827, 1.72, 18.506], [0.132, 5.129, 18.394], [-1.242, 7.74, 18.37], [-3.333, 4.53, 18.439], [-4.047, 9.078, 18.541], [-5.538, 6.679, 18.366], [0.543, 7.479, 20.986], [1.197, 2.97, 20.964], [2.722, 5.374, 20.905], [-2.736, 6.88, 20.907], [-1.466, 4.222, 20.974], [-5.798, 5.068, 20.933], [-0.788, 1.569, 23.327], [0.066, 5.157, 23.616], [-1.237, 7.813, 23.521], [-3.351, 4.629, 23.53], [-3.993, 8.995, 23.298], [-5.547, 6.66, 23.587]]}}, {"contact_face": "(001)", "contact_strains_percent": [-5.3, -6.8], "area_angstrom2": 62.8, "formula": "Au12Si74Y25", "electron_barrier_eV": 0.27, "hole_barrier_eV": 0.85, "interface_energy_J_per_m2": -0.08, "rough_electron_barriers_at_the_semiconductors_upper_and_lower_faces_from_the_field_in_its_middle_eV": [0.17, 0.36], "k_mesh": [4, 4, 1], "largest_force_eV_per_angstrom": 0.113, "relaxation_settled": true, "thickest_mixed_layer_angstrom": 3.2, "contact_atoms": 37, "contact_atoms_over_3.6_angstrom_from_the_semiconductors": 19, "structure_from_the_learned_potential": {"lattice_angstrom": [[3.846, 5.44, 0.0], [-7.693, 5.44, 0.0], [0.856, 2.734, 38.478]], "species": ["Y", "Y", "Au", "Au", "Y", "Y", "Y", "Y", "Au", "Au", "Y", "Si", "Y", "Si", "Si", "Si", "Si", "Si", "Si", "Si", "Si", "Si", "Si", "Si", "Si", "Si", "Si", "Si", "Si", "Si", "Si", "Si", "Si", "Si", "Si", "Si", "Si", "Si", "Si", "Si", "Si", "Si", "Si", "Si", "Si", "Si", "Si", "Si", "Si", "Si", "Si", "Si", "Si", "Si", "Si", "Si", "Si", "Si", "Si", "Si", "Si", "Si", "Si", "Si", "Si", "Si", "Si", "Si", "Si", "Si", "Si", "Si", "Si", "Si", "Si", "Si", "Si", "Si", "Si", "Si", "Si", "Si", "Si", "Y", "Y", "Si", "Y", "Y", "Y", "Au", "Si", "Si", "Y", "Au", "Y", "Y", "Y", "Au", "Au", "Y", "Y", "Au", "Au", "Y", "Y", "Y", "Y", "Au", "Au", "Y", "Y"], "cartesian_positions_angstrom": [[-5.664, 6.829, -16.376], [-1.862, 4.192, -16.175], [-0.144, 6.489, -15.751], [-4.07, 9.175, -15.785], [-1.134, 1.037, -15.036], [-1.196, 9.158, -14.781], [0.862, 3.689, -14.184], [-3.208, 6.577, -13.808], [-6.048, 6.175, -13.526], [-2.051, 3.886, -13.191], [0.195, 6.785, -12.528], [-4.272, 4.456, -11.874], [3.331, 4.563, -12.082], [-1.007, 2.055, -11.778], [-2.104, 8.243, -11.759], [1.414, 2.227, -11.569], [0.044, 4.174, -11.478], [-1.946, 6.886, -9.791], [-3.865, 5.476, -9.758], [2.017, 6.762, -9.629], [-0.009, 5.509, -9.572], [-5.813, 6.756, -9.476], [-3.811, 10.759, -9.449], [-1.901, 8.15, -7.751], [-3.847, 4.113, -7.794], [-1.928, 2.759, -7.747], [1.919, 2.744, -7.635], [-0.001, 4.105, -7.675], [-3.832, 9.466, -7.567], [-1.912, 6.806, -5.798], [-5.773, 6.789, -5.752], [-1.92, 1.385, -5.8], [-3.838, 5.433, -5.807], [-0.003, 0.012, -5.728], [0.003, 5.457, -5.756], [-3.846, 4.08, -3.846], [-3.846, 9.519, -3.846], [0.0, 4.08, -3.846], [-1.923, 8.159, -3.846], [1.923, 2.72, -3.846], [-1.923, 2.72, -3.846], [-1.923, 6.8, -1.923], [-5.77, 6.8, -1.923], [-1.923, 1.36, -1.923], [-3.846, 5.44, -1.923], [0.0, 0.0, -1.923], [0.0, 5.44, -1.923], [-3.846, 4.08, 0.0], [-3.846, 9.519, 0.0], [0.0, 4.08, 0.0], [-1.923, 8.159, 0.0], [1.923, 2.72, 0.0], [-1.923, 2.72, 0.0], [-1.923, 6.8, 1.923], [-5.77, 6.8, 1.923], [-1.923, 1.36, 1.923], [-3.846, 5.44, 1.923], [0.0, 0.0, 1.923], [0.0, 5.44, 1.923], [-3.846, 4.08, 3.846], [-3.846, 9.519, 3.846], [0.0, 4.08, 3.846], [-1.923, 8.159, 3.846], [1.923, 2.72, 3.846], [-1.923, 2.72, 3.846], [-1.922, 6.773, 5.752], [-5.761, 6.829, 5.785], [-1.941, 1.34, 5.759], [-3.86, 5.441, 5.767], [0.016, 0.019, 5.766], [-0.013, 5.419, 5.779], [-3.788, 9.557, 7.698], [-3.876, 4.041, 7.676], [1.94, 2.836, 7.668], [-0.058, 4.078, 7.717], [-1.949, 2.656, 7.707], [-1.922, 8.111, 7.678], [0.218, 0.138, 9.53], [-4.008, 5.435, 9.596], [-5.737, 7.054, 9.638], [1.969, 6.658, 9.582], [-2.059, 6.616, 9.521], [-0.027, 5.205, 9.789], [-3.902, 2.793, 10.621], [-5.192, 9.488, 11.176], [-2.84, 7.777, 11.489], [-0.432, 2.132, 12.0], [-5.284, 5.722, 12.286], [-1.544, 5.379, 12.445], [-3.415, 3.311, 13.301], [-4.126, 10.557, 13.604], [1.832, 3.081, 13.733], [-2.466, 8.271, 14.265], [-0.58, 3.674, 14.713], [1.25, 6.347, 14.782], [-6.723, 6.558, 15.776], [-3.239, 4.246, 15.968], [-1.318, 6.361, 16.176], [-4.941, 9.331, 15.979], [0.214, 4.32, 17.613], [-3.63, 7.348, 17.649], [-1.522, 2.088, 17.564], [-5.257, 5.002, 18.027], [-0.423, 7.667, 18.632], [-4.281, 10.454, 18.606], [-2.356, 4.971, 19.832], [-6.2, 7.601, 19.887], [0.505, 4.941, 20.544], [-3.278, 7.655, 20.559], [-1.68, 1.885, 20.806], [-5.451, 4.589, 20.99]]}, "structure_relaxed_in_r2scan": {"lattice_angstrom": [[3.846, 5.44, 0.0], [-7.693, 5.44, 0.0], [0.856, 2.697, 38.49]], "species": ["Y", "Y", "Au", "Au", "Y", "Y", "Y", "Y", "Au", "Au", "Y", "Si", "Y", "Si", "Si", "Si", "Si", "Si", "Si", "Si", "Si", "Si", "Si", "Si", "Si", "Si", "Si", "Si", "Si", "Si", "Si", "Si", "Si", "Si", "Si", "Si", "Si", "Si", "Si", "Si", "Si", "Si", "Si", "Si", "Si", "Si", "Si", "Si", "Si", "Si", "Si", "Si", "Si", "Si", "Si", "Si", "Si", "Si", "Si", "Si", "Si", "Si", "Si", "Si", "Si", "Si", "Si", "Si", "Si", "Si", "Si", "Si", "Si", "Si", "Si", "Si", "Si", "Si", "Si", "Si", "Si", "Si", "Si", "Y", "Y", "Si", "Y", "Y", "Y", "Au", "Si", "Si", "Y", "Au", "Y", "Y", "Y", "Au", "Au", "Y", "Y", "Au", "Au", "Y", "Y", "Y", "Y", "Au", "Au", "Y", "Y"], "cartesian_positions_angstrom": [[-5.697, 6.859, -16.382], [-1.838, 4.174, -16.216], [-0.14, 6.498, -15.717], [-4.065, 9.182, -15.753], [-1.112, 1.042, -14.971], [-1.201, 9.217, -14.774], [0.844, 3.706, -14.171], [-3.185, 6.605, -13.802], [-5.996, 6.227, -13.48], [-2.092, 3.89, -13.212], [0.161, 6.769, -12.568], [-4.262, 4.498, -11.884], [3.186, 4.471, -12.025], [-1.059, 2.028, -11.811], [-2.117, 8.292, -11.743], [1.36, 2.183, -11.515], [0.017, 4.164, -11.505], [-1.938, 6.883, -9.787], [-3.861, 5.472, -9.755], [2.058, 6.729, -9.626], [0.008, 5.498, -9.586], [-5.811, 6.74, -9.43], [-3.778, 10.718, -9.458], [-1.896, 8.137, -7.749], [-3.842, 4.104, -7.793], [-1.919, 2.747, -7.756], [1.92, 2.743, -7.613], [0.002, 4.104, -7.668], [-3.825, 9.454, -7.556], [-1.909, 6.802, -5.796], [-5.768, 6.786, -5.742], [-1.916, 1.38, -5.803], [-3.837, 5.427, -5.811], [0.003, 0.006, -5.728], [0.005, 5.455, -5.756], [-3.846, 4.08, -3.846], [-3.846, 9.519, -3.846], [0.0, 4.08, -3.846], [-1.923, 8.159, -3.846], [1.923, 2.72, -3.846], [-1.923, 2.72, -3.846], [-1.923, 6.8, -1.923], [-5.77, 6.8, -1.923], [-1.923, 1.36, -1.923], [-3.846, 5.44, -1.923], [0.0, 0.0, -1.923], [0.0, 5.44, -1.923], [-3.846, 4.08, 0.0], [-3.846, 9.519, 0.0], [0.0, 4.08, 0.0], [-1.923, 8.159, 0.0], [1.923, 2.72, 0.0], [-1.923, 2.72, 0.0], [-1.923, 6.8, 1.923], [-5.77, 6.8, 1.923], [-1.923, 1.36, 1.923], [-3.846, 5.44, 1.923], [0.0, 0.0, 1.923], [0.0, 5.44, 1.923], [-3.846, 4.08, 3.846], [-3.846, 9.519, 3.846], [0.0, 4.08, 3.846], [-1.923, 8.159, 3.846], [1.923, 2.72, 3.846], [-1.923, 2.72, 3.846], [-1.92, 6.778, 5.752], [-5.762, 6.831, 5.786], [-1.939, 1.345, 5.756], [-3.857, 5.44, 5.762], [0.018, 0.018, 5.765], [-0.014, 5.421, 5.776], [-3.79, 9.556, 7.691], [-3.866, 4.069, 7.676], [1.932, 2.82, 7.673], [-0.056, 4.089, 7.719], [-1.936, 2.665, 7.692], [-1.92, 8.12, 7.674], [0.228, 0.094, 9.558], [-3.989, 5.475, 9.6], [-5.748, 7.048, 9.661], [2.019, 6.642, 9.556], [-2.043, 6.684, 9.561], [-0.018, 5.213, 9.795], [-3.791, 2.823, 10.539], [-5.252, 9.487, 11.173], [-2.74, 7.942, 11.496], [-0.472, 2.135, 12.043], [-5.387, 5.56, 12.237], [-1.545, 5.411, 12.434], [-3.382, 3.318, 13.256], [-4.184, 10.515, 13.616], [1.81, 3.117, 13.756], [-2.553, 8.222, 14.264], [-0.57, 3.692, 14.73], [1.263, 6.346, 14.848], [-6.709, 6.529, 15.765], [-3.254, 4.212, 15.946], [-1.342, 6.319, 16.166], [-4.976, 9.301, 16.028], [0.19, 4.264, 17.64], [-3.596, 7.352, 17.65], [-1.547, 2.083, 17.527], [-5.213, 5.061, 18.124], [-0.409, 7.656, 18.635], [-4.267, 10.492, 18.624], [-2.37, 4.955, 19.831], [-6.175, 7.572, 19.917], [0.518, 4.948, 20.513], [-3.229, 7.69, 20.561], [-1.632, 1.947, 20.86], [-5.426, 4.589, 21.088]]}}], "notes_on_the_results": {"notes": ["the chemical potentials given are in the middle of the range that the two crystals allow; the search could add or remove atoms at those, as if from a reservoir, and the interface energy includes what that gained; had the two crystals been their only source, with pure elements left over, the same cells would give about 0.0 J/m², or less if those elements reacted in turn", "in all of its cells the two crystals have mixed, so the interface isn't abrupt: the barrier there is that of the mixed layer found, and not of the contact's own crystal and face, and the interface energy includes the heat of that reaction, as far as this thin cell and short search let it go"]}, "run_times": ["structure search with the learned potential PET-MAD, 2 runs (111 to 120 atoms): 451 to 699 s each on 16 vCPUs (AMD EPYC).", "r²SCAN relaxation in our DFT code, 2 runs (111 to 120 atoms): 53 to 102 s each on 16 vCPUs (AMD EPYC).", "r²SCAN single point in our DFT code (120 atoms): 348 s on 16 vCPUs (AMD EPYC).", "r²SCAN single point in our DFT code (111 atoms): 86 s on 16 vCPUs (AMD EPYC)."]}